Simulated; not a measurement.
{"formula": "LaBi3S6", "space_group": "P2_1/m", "property": "spin–orbit splittings at the band edges", "method": {"name": "r²SCAN with spin–orbit coupling", "program": "dft", "known_error": "In our tests on 11 semiconductors with no atom heavier than tellurium, r²SCAN's split-off energies were typically 5% under the measured ones (in Carrier and Wei, arXiv:cond-mat/0403409), while its gaps are usually too narrow, and its spin splittings have had only one test against measurement (Sakano et al., arXiv:1205.3005)."}, "notes": ["The bands, and so the gap, were made self-consistent with spin–orbit coupling, with no atom moved.", "The crystal has an inversion, which with time reversal keeps every level twofold, so no band's spins are split.", "Coordinates of k are in the reciprocal axes of the conventional cell.", "The remaining notes are on the crystal's structure and ground state.", "Without spin–orbit coupling, the gap in r²SCAN+rVV10 of a compound of Pb, Bi or Po can be far wider than the real one, as it is in PbTe and Bi₂Te₃.", "With spin–orbit coupling a gap in r²SCAN+rVV10 is usually too narrow, so it needn't be nearer the real one than the gap without."], "structure": {"cell": {"a": 11.668, "b": 4.03, "c": 11.524, "beta": 106.64}, "sites": [["La", "2e", 0.1902, 0.25, 0.0418], ["Bi", "2e", 0.3346, 0.25, 0.4365], ["Bi", "2e", 0.5932, 0.25, 0.1546], ["Bi", "2e", 0.9818, 0.25, 0.6888], ["S", "2e", 0.1168, 0.25, 0.4721], ["S", "2e", 0.2521, 0.25, 0.8032], ["S", "2e", 0.5823, 0.25, 0.4063], ["S", "2e", 0.6097, 0.25, 0.9276], ["S", "2e", 0.7804, 0.25, 0.7535], ["S", "2e", 0.9628, 0.25, 0.1131]], "relaxed_in": "r²SCAN+rVV10", "starting_structure": "a calculated one from the Open Quantum Materials Database"}, "values": {"r²SCAN_gap_without_the_coupling_eV": 1.67, "r²SCAN_gap_with_the_coupling_eV": 1.0, "valence_top_at": "zone-boundary point k = (0, 0, 0.5)", "conduction_bottom_at": "zone-boundary point k = (0.5, 0, 0)", "valence_spin_splitting_meV": 0, "valence_spin_splitting_coefficient_α_eV_Å": 0, "conduction_spin_splitting_meV": 0, "conduction_spin_splitting_coefficient_α_eV_Å": 0}, "ground_state": {"method": "r²SCAN+rVV10", "program": "dft", "energy_above_hull_meV_per_atom": 3, "magnetic_order": "none"}, "notes_on_the_results": {"notes": ["Without the coupling, neither edge is a threefold level that lies clear of the other bands, so no split-off energy is given."]}, "run_times": {"this_property": ["r²SCAN single point, 2 runs (20 atoms): 9 s (18 k-points) and 37 s (84 k-points) on 4 vCPUs (Intel Xeon).", "r²SCAN single point with band energies, 2 runs (20 atoms, 18 k-points): 32 s (bands at 34 k-points) and 69 s (bands at 68 k-points) on 4 vCPUs (Intel Xeon).", "r²SCAN+SOC single point with band energies (20 atoms, 18 k-points, with a search for the band edges over many further k-points): 53 s on 16 vCPUs (AMD EPYC).", "Together these used 24 vCPU-minutes."]}}